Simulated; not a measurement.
{"formula": "BaAuZn", "space_group": "C2/m", "property": "electric field gradients and quadrupole couplings", "method": {"name": "r²SCAN", "program": "dft", "known_error": "These runs use's own PAW data, which differ from the ground state's."}, "notes": ["The gradients are for atoms at rest. Vzz is the tensor's principal value of largest size. A coupling is the size of eQVzz/h, for the isotope's tabulated quadrupole moment Q (Stone, IAEA, INDC(NDS)-0833, 2021).", "Spin–orbit coupling is left out, which can move the gradients at and beside Au. In our tests it moved some heavy elements' by next to nothing, and Bi's in Bi₂Se₃ by over half."], "caution": "Some of these results are doubtful; see the notes after them.", "values": {"sites": {"Ba": {"Vzz_1e21_V_per_m2": 3.5, "asymmetry": 0.41, "isotope": "137Ba", "quadrupole_coupling_size_MHz": 20.0, "highest_NQR_line_MHz": 10.3}, "Au": {"Vzz_1e21_V_per_m2": 18.7, "asymmetry": 0.3, "Vzz_axis": "at 81° to its shortest bond (to Zn)", "isotope": "197Au", "quadrupole_coupling_size_MHz": 247, "highest_NQR_line_MHz": 126}, "Zn": {"Vzz_1e21_V_per_m2": 3.88, "asymmetry": 0.06, "isotope": "67Zn", "quadrupole_coupling_size_MHz": 11.4, "highest_NQR_line_MHz": 3.43}}}, "structure": {"cell": {"a": 11.78, "b": 4.461, "c": 7.769, "beta": 126.34}, "sites": [["Ba", "4i", 0.0587, 0, 0.2972], ["Au", "4i", 0.3398, 0, 0.2905], ["Zn", "4i", 0.2944, 0, 0.9033]], "relaxed_in": "r²SCAN", "starting_structure": "a guess, made by putting other elements into a known structure and scaling its cell"}, "ground_state": {"method": "r²SCAN", "program": "dft", "energy_above_hull_meV_per_atom": 43, "magnetic_order": "none"}, "notes_on_the_results": {"notes": ["By Löwdin's projections in the DFT code, Au's d orbitals hold 9.73 electrons, and dxy + dx²−y² − (dxz + dyz)/2 − dz² is +0.01, with z along the axis of Vzz. These counts move charge from anions to cations, so they compare only between sites with like neighbours, and to about 0.03 electron. A positive imbalance makes Vzz more positive, but uneven p orbitals, which aren't counted, often outweigh it.", "The gradient at Au is less sure than the known error says. Those of linear gold(I) were 11 to 38% too small, and those of square-planar gold(III) up to 1.9 mm/s off, most of all where the measured one is near zero.", "At Ba and Zn, a coarser mesh of k-points may change the gradient by up to a quarter, or by 0.04 × 10²¹ V/m² where it is small.", "The remaining notes are on the crystal's structure and ground state.", "The crystal's relaxation moved far from the starting structure.", "Another structure of this formula, one from OQMD in space group P6_3/mmc, lies 42 meV per atom below the crystal."]}, "run_times": {"this_property": ["r²SCAN single point with electric field gradients (6 atoms, 2,376 k-points): 4.0 min on 4 vCPUs (Intel Xeon).", "r²SCAN single point with electric field gradients on a coarser k-mesh as a check (6 atoms, 1,080 k-points): 40 s on 4 vCPUs (Intel Xeon).", "r²SCAN single point (6 atoms, 576 k-points): 43 s on 4 vCPUs (Intel Xeon).", "Together these used 22 vCPU-minutes."]}}